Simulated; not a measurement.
{"formula": "Ag3TaTe2Se2", "space_group": "Cmm2", "property": "piezoelectric response", "method": {"name": "r²SCAN+rVV10, from the Berry phases and stresses of strained cells, the Born charges and the vibrations at Γ, at 0 K, with the response to a field in r²SCAN", "program": "dft", "known_error": "In our tests of r²SCAN on three crystals like wurtzite, d₃₃ was 2 to 20% from the measured one, and a soft crystal's coefficients, or those whose electrons' and atoms' parts largely cancel, can be much further off."}, "notes": ["The coefficients are the independent ones of one domain, in Voigt's notation, with x along a and y in the plane of a and b. e is for a held strain, and d for a free crystal. Both change sign in the inverted crystal.", "The values leave out spin–orbit coupling.", "The remaining notes are on the crystal's structure and ground state.", "r²SCAN+rVV10 puts Cu's and Ag's filled d levels too high, so such a compound's gap is typically 0.6 to 1.1 eV too narrow, and can close."], "values": {"largest_longitudinal_e_C_per_m2": 0.11, "largest_longitudinal_d_pC_per_N": 6.4, "largest_shear_d_pC_per_N": 14.2, "size_of_hydrostatic_d_pC_per_N": 1.2, "largest_longitudinal_g_mV_m_per_N": 112, "largest_thickness_coupling_k2_percent": 0.6, "largest_shear_thickness_coupling_k2_percent": 2.0, "largest_clamped_film_e31f_C_per_m2": 0.13, "largest_harvesting_figure_GPa": 0.31, "e_C_per_m2": {"e15": -0.08, "e24": 0.09, "e31": -0.04, "e32": 0.09, "e33": 0.04}, "d_pC_per_N": {"d15": -14.2, "d24": 12.2, "d31": -2.8, "d32": 3.4, "d33": 0.6}, "elastic_constants_GPa": {"C11": 40.9, "C12": 20.3, "C13": 12.0, "C22": 39.9, "C23": 12.2, "C33": 45.2, "C44": 7.3, "C55": 5.7, "C66": 16.4}}, "structure": {"cell": {"a": 8.58, "b": 9.116, "c": 6.233}, "sites": [["Ag", "2a", 0, 0, 0], ["Ag", "4c", 0.25, 0.25, 0.4907], ["Ta", "2a", 0, 0, 0.4968], ["Te", "4d", 0.26, 0, 0.2484], ["Se", "4e", 0, 0.2191, 0.7258]], "relaxed_in": "r²SCAN+rVV10", "starting_structure": "a calculated one, made by putting other elements into a structure from the Materials Project or the Crystallography Open Database and relaxing it with the learned potential PET-OMat"}, "ground_state": {"method": "r²SCAN+rVV10", "program": "dft", "energy_above_hull_meV_per_atom": 73, "magnetic_order": "none"}, "notes_on_the_results": {"notes": ["The longitudinal e is largest in size along (x, y, z) = (0.00, 0.78, 0.62), at +0.11 C/m². Of that, −0.08 comes from the electrons with the atoms held, and +0.19 from the atoms' shifts, to which the vibration at 247 cm⁻¹ (70% Se and 27% Ta, by kinetic energy) gives +0.12.", "A plate's most nearly longitudinal thickness vibration has a coupling k² of up to 0.6%, with the plate's normal along (x, y, z) = (0.00, 0.77, 0.63). Along it, the static permittivity with the cell held is 6.4, and the stiffness against stretching is 34 GPa. A shear thickness vibration's k² is up to 2.0%, with the normal along a. Its motion is along (x, y, z) = (0.00, 0.00, 1.00), with an e of 0.08 C/m² in size and a stiffness at zero field of 5.7 GPa. The static permittivity along that normal is 6.5.", "In a film that its substrate holds in the plane, the transverse coefficient e₃₁,f, which is the charge on its faces for a stretch in the plane, is up to 0.13 C/m² in size, with the film's normal along (x, y, z) = (0.89, 0.25, 0.38). With that normal, e₃₁,f is +0.13 C/m² for a stretch along (x, y, z) = (−0.45, 0.38, 0.81), against +0.04 for one across that. Of the +0.13, −0.08 comes from the electrons with the atoms held, and +0.21 from the atoms' shifts, to which the vibration at 84 cm⁻¹ (51% Ag and 34% Te, by kinetic energy) gives +0.13. The harvesting figure e₃₁,f²/ε is up to 0.31 GPa, with the normal along (x, y, z) = (0.89, 0.25, 0.38), where the film's relative permittivity is 6.5.", "In size, the largest longitudinal d is 6.4 pC/N, along (x, y, z) = (0.82, 0.00, 0.57). The largest voltage coefficient g of a plate with electrodes on its faces, which is d over the free crystal's permittivity, both along its normal, is 112 mV m/N, along (x, y, z) = (0.82, 0.00, 0.57). The largest shear coefficient of any cut is 14.2 pC/N in size, with the field along a, and the shear in a plane that contains the field. The hydrostatic coefficient, which is the polarisation that an equal pressure on all sides gives, is 1.2 pC/N in size. For a field along the polar axis, in whichever sense gives the larger result, the least of the three principal strain coefficients is −2.8 pC/N."]}, "run_times": {"this_property": ["r²SCAN+rVV10 finite-difference Γ-point phonons with their ground state (8 atoms, 72 k-points): 63 s on 16 vCPUs (AMD EPYC).", "r²SCAN DFPT permittivity and Born charges with their ground state (8 atoms, 72 k-points, further k-points of its own for the field's response): 28 s on 16 vCPUs (AMD EPYC).", "r²SCAN+rVV10 single point with Berry-phase polarisation (8 atoms, 6×6×6 k-mesh): 37 s on 4 vCPUs (AMD EPYC).", "r²SCAN+rVV10 single point with Berry-phase polarisation, 6 runs (8 atoms, 6×6×6 k-mesh): 10 to 16 s each on 16 vCPUs (AMD EPYC), summing to 75 s.", "Together these used 47 vCPU-minutes."]}}